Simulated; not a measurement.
{"formula": "C5H3AgN6", "space_group": "P2_1/c", "property": "electric field gradients and quadrupole couplings", "method": {"name": "r²SCAN+rVV10", "program": "dft", "known_error": "In our tests on 74 crystals, 83 quadrupole couplings of various elements lay typically 10% from the measured ones, and within 25% four times in five, though small ones can be far off."}, "notes": ["The gradients are for atoms at rest. Vzz is the tensor's principal value of largest size. A coupling is the size of eQVzz/h, for the isotope's tabulated quadrupole moment Q (Stone, IAEA, INDC(NDS)-0833, 2021). A site's number counts its element's sites in the structure's order.", "Our tests had no ²H, and no ¹⁴N in a molecule. Where water or a CH₃, NH₃ or NH₄ group turns, a measured coupling is an average, and can be far smaller.", "The remaining notes are on the crystal's structure and ground state.", "The gap in r²SCAN+rVV10 is typically 20 to 30% too narrow, by our tests."], "caution": "Some of these results are doubtful; see the notes after them.", "values": {"sites": {"Ag": {"Vzz_1e21_V_per_m2": 12.2, "asymmetry": 0.59}, "C1": {"Vzz_1e21_V_per_m2": 2.94, "asymmetry": 0.83}, "C2": {"Vzz_1e21_V_per_m2": 3.04, "asymmetry": 0.76}, "C3": {"Vzz_1e21_V_per_m2": 3.29, "asymmetry": 0.75}, "C4": {"Vzz_1e21_V_per_m2": 2.38, "asymmetry": 0.7}, "C5": {"Vzz_1e21_V_per_m2": -1.22, "asymmetry": 0.68}, "N1": {"Vzz_1e21_V_per_m2": -8.68, "asymmetry": 0.36, "Vzz_axis": "at 57° to its shortest bond (to C)", "isotope": "14N", "quadrupole_coupling_size_MHz": 4.29, "highest_NQR_line_MHz": 3.6}, "N2": {"Vzz_1e21_V_per_m2": -8.65, "asymmetry": 0.47, "Vzz_axis": "at 58° to its shortest bond (to C)", "isotope": "14N", "quadrupole_coupling_size_MHz": 4.27, "highest_NQR_line_MHz": 3.71}, "N3": {"Vzz_1e21_V_per_m2": -7.09, "asymmetry": 0.52, "Vzz_axis": "at 65° to its shortest bond (to N)", "isotope": "14N", "quadrupole_coupling_size_MHz": 3.5, "highest_NQR_line_MHz": 3.08}, "N4": {"Vzz_1e21_V_per_m2": -8.73, "asymmetry": 0.35, "Vzz_axis": "at 39° to its shortest bond (to C)", "isotope": "14N", "quadrupole_coupling_size_MHz": 4.32, "highest_NQR_line_MHz": 3.62}, "N5": {"Vzz_1e21_V_per_m2": -8.66, "asymmetry": 0.58, "Vzz_axis": "at 53° to its shortest bond (to N)", "isotope": "14N", "quadrupole_coupling_size_MHz": 4.28, "highest_NQR_line_MHz": 3.83}, "N6": {"Vzz_1e21_V_per_m2": -6.73, "asymmetry": 0.83, "Vzz_axis": "at 55° to its shortest bond (to N)", "isotope": "14N", "quadrupole_coupling_size_MHz": 3.32, "highest_NQR_line_MHz": 3.18}, "H1": {"Vzz_1e21_V_per_m2": 2.65, "asymmetry": 0.08, "isotope": "2H", "quadrupole_coupling_size_MHz": 0.183, "highest_NQR_line_MHz": 0.141}, "H2": {"Vzz_1e21_V_per_m2": 2.69, "asymmetry": 0.07, "isotope": "2H", "quadrupole_coupling_size_MHz": 0.186, "highest_NQR_line_MHz": 0.143}, "H3": {"Vzz_1e21_V_per_m2": 2.7, "asymmetry": 0.09, "isotope": "2H", "quadrupole_coupling_size_MHz": 0.187, "highest_NQR_line_MHz": 0.144}}}, "structure": {"cell": {"a": 3.396, "b": 12.534, "c": 14.374, "beta": 90.5}, "sites": [["Ag", "4e", 0.2311, 0.2, 0.2829], ["C", "4e", 0.0883, 0.671, 0.534], ["C", "4e", 0.085, 0.6494, 0.4392], ["C", "4e", 0.1269, 0.1595, 0.4957], ["C", "4e", 0.1374, 0.1821, 0.5907], ["C", "4e", 0.2753, 0.1028, 0.6569], ["N", "4e", 0.0276, 0.2222, 0.1234], ["N", "4e", 0.016, 0.2327, 0.4338], ["N", "4e", 0.3544, 0.1237, 0.7466], ["N", "4e", 0.3507, 0.0012, 0.6362], ["N", "4e", 0.4795, 0.0324, 0.783], ["N", "4e", 0.4754, 0.5406, 0.2163], ["H", "4e", 0.1792, 0.6119, 0.5851], ["H", "4e", 0.1783, 0.5726, 0.4119], ["H", "4e", 0.2163, 0.0822, 0.4697]], "relaxed_in": "r²SCAN+rVV10", "starting_structure": "a measured one from the Crystallography Open Database"}, "ground_state": {"method": "r²SCAN+rVV10", "program": "dft", "energy_above_hull_meV_per_atom": 315, "magnetic_order": "none"}, "notes_on_the_results": {"notes": ["By Löwdin's projections, N1's p orbital along the axis of Vzz holds 1.59 electrons, and the two across it 1.15 each on average; N4's p orbital along the axis of Vzz holds 1.54 electrons, and the two across it 1.12 each on average; N5's p orbital along the axis of Vzz holds 1.48 electrons, and the two across it 1.07 each on average. These counts move charge from anions to cations, so they compare only between sites with like neighbours, and to about 0.03 electron. In our tests such counts followed large changes of a gradient, but not always those of about 10%.", "Where the asymmetry is near 1, Vzz's sign and axis say little."]}, "run_times": {"this_property": ["r²SCAN+rVV10 single point with electric field gradients (60 atoms, 64 k-points): 46 s on 16 vCPUs (Intel Xeon).", "r²SCAN+rVV10 single point (60 atoms, 64 k-points): 85 s on 16 vCPUs (Intel Xeon).", "Together these used 35 vCPU-minutes."]}}